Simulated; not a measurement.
{"formula": "Tl3Mg2CoF9", "space_group": "P-3m1", "property": "relaxed structure and formation energy", "method": {"name": "r²SCAN+U (U = 2.3 eV on Co)", "program": "our DFT code", "known_error": "On oxides and halides with a U in our tests, it missed measured formation enthalpies by 0.03 eV per atom and volumes by 1% on average. Its competing phases and elements may have used any of our builds. Put on one zero, their energies agreed within 0.13 meV per atom in nine of ten, but about one magnetic run in fifty ended in another state."}, "notes": ["A learned potential took the relaxation's first steps, and DFT finished it. No distortion of lower symmetry was looked for, except any that an order of spins or orbitals brings, so the crystal may be unstable against one.", "The values with spin–orbit coupling rest on a further run, with no atom moved and the spins started along c. All the others leave it out. In our tests on six compounds, our DFT code and VASP differed by 0.01 eV per atom on average in the coupling's effect on the formation energy.", "The hull is built from a list of measured and predicted phases of these elements, in the same method. Most of those were relaxed by a learned potential and then loosely by DFT, which in a few left the potential's cell as it was.", "The energies of the metals with a U, and of O₂, F₂ and Cl₂, each have a shift that is fitted to measured formation enthalpies.", "In our tests on fluorides of Cr and Co, the method favoured the metal's higher valence by about 0.2 eV per metal atom, which bears on the energy above the hull.", "A label such as Tl1 counts that element's sites, in the structure's order.", "The formation energy is relative to hcp Tl, hcp Mg, Co's fitted energy and F₂'s fitted energy.", "Our list of phases has no other structure of this formula, so none was compared.", "Its gap is called direct or indirect in the zone of the magnetic cell, which is twice as large as the crystal's primitive cell and folds its bands.", "In our tests on five chlorides and bromides, the gap in r²SCAN with a U was up to 1.5 eV too narrow. We have tested no fluoride, whose gap may be several eV too narrow.", "r²SCAN+U can choose the wrong magnetic order, or give one to a crystal that really has none."], "caution": "Some of these results are doubtful; see the notes after them.", "values": {"formation_energy_eV_per_atom": -2.791, "energy_above_hull_meV_per_atom": 1, "band_gap_eV": 3.89, "gap_is_direct": false, "least_direct_gap_eV": 3.91, "density_g_per_cm3": 7.17, "volume_Å3_per_atom": 13.77, "magnetic_order": "antiferromagnetic", "kind_of_order_is_decided_in_this_method": false, "net_moment_μB_per_formula_unit": 0.0, "formation_energy_with_spin_orbit_eV_per_atom": -2.751, "band_gap_with_spin_orbit_eV": 3.88, "dimensions_of_bonding": 3, "is_polar": false, "nearest_neighbours_Å": {"Mg–F": 2.03, "Co–F": 2.08, "Tl–F": 2.88}, "neighbours": {"Tl1": "12 F at 2.90 Å [TlF₁₂ cuboctahedron]", "Tl2": "12 F (3 at 2.88, 6 at 2.90 and 3 at 2.92 Å) [TlF₁₂ cuboctahedron]", "Mg": "6 F at 2.03 Å [MgF₆ octahedron]", "Co": "6 F at 2.08 Å [CoF₆ octahedron]", "F1": "2 Mg at 2.03 Å (180° apart) and 4 Tl (2 at 2.90 and 2 at 2.92 Å)", "F2": "1 Mg at 2.03 Å, 1 Co at 2.08 Å and 4 Tl (1 at 2.88 and 3 at 2.90 Å)"}, "shortest_distances_of_other_pairs_Å": {"Tl–Mg": 3.54, "Tl–Co": 3.54}, "lowest_mixture_of_other_formulas": [{"formula": "TlMgF3", "space_group": "Pm-3m", "share_of_atoms": 0.667, "formation_energy_eV_per_atom": -3.081, "structure_is_from": "the Materials Project"}, {"formula": "TlCoF3", "space_group": "Pm-3m", "share_of_atoms": 0.333, "formation_energy_eV_per_atom": -2.211, "structure_is_from": "the Materials Project"}], "energy_above_that_mixture_meV_per_atom": 1}, "structure": {"cell": {"a": 5.798, "c": 7.095}, "sites": [["Tl", "1a", 0, 0, 0], ["Tl", "2d", "1/3", "2/3", 0.3366], ["Mg", "2d", "1/3", "2/3", 0.8375], ["Co", "1b", 0, 0, 0.5], ["F", "3e", 0.5, 0, 0], ["F", "6i", 0.1693, 0.8307, 0.6694]], "relaxed_in": "r²SCAN+U (U = 2.3 eV on Co)", "before_relaxation": {"source": "a calculated one from the Alexandria database", "space_group": "P-3m1", "cell": {"a": 5.883, "c": 7.208}, "sites": [["Tl", "1a", 0, 0, 0], ["Tl", "2d", "1/3", "2/3", 0.3364], ["Mg", "2d", "1/3", "2/3", 0.8373], ["Co", "1b", 0, 0, 0.5], ["F", "3e", 0.5, 0, 0], ["F", "6i", 0.1689, 0.8311, 0.6687]]}}, "notes_on_the_results": {"notes": ["The lowest orders that were compared lie within 1 meV per magnetic atom of each other, so in this method the crystal would order only below about 10 K, if at all, unless other pairs of spins couple more strongly.", "Through its 12 F, Tl1 shares faces with 6 Tl, 6 Mg and 2 Co, and corners with 12 Tl. Through its 12 F, Tl2 shares faces with 6 Tl, 5 Mg and 3 Co, and corners with 12 Tl. Through its 6 F, Mg shares faces with 8 Tl, and corners with 3 Mg (Mg–F–Mg 180°) and 3 Co. Through its 6 F, Co shares faces with 8 Tl, and corners with 6 Mg.", "The magnetic order is undecided, since the lowest states are too close to rank with confidence.", "The gap depends on the order: in r²SCAN+U and on the same k-points, another state, with a net moment of 3.0 μB per formula unit, has a gap that is 0.06 eV narrower.", "Occupations of the d shells' natural orbitals, out of 1 for each spin, with U = 2.3 eV on Co: Co, majority 1.00 × 5 and minority 1.00 × 2, 0.08 × 2, 0.03.", "The electrons with a U may settle in several states, and this is the lowest that a search found in this cell."]}, "run_times": {"relaxation_and_ground_state": ["The learned potential PET-OMat, first guess at the structure, which DFT may not use (15 atoms): 7 s on 4 vCPUs (AMD EPYC).", "Our DFT code, r²SCAN+U single point, 10 runs: from 5 s (15 atoms, 36 k-points, light settings) to 28 s (30 atoms, 16 k-points, spin-polarised, light settings) on 4 vCPUs, summing to 2.2 min.", "Our DFT code, r²SCAN+U single point (30 atoms, 24 k-points, spin-polarised, light settings): 9 s on 16 vCPUs (AMD EPYC).", "Our DFT code, r²SCAN+U search for the lowest filling of the orbitals, 2 runs (spin-polarised, light settings): 15 s (30 atoms, 9 k-points) and 27 s (15 atoms, 18 k-points) on 4 vCPUs (AMD EPYC).", "Our DFT code, r²SCAN+U relaxation, 4 runs (spin-polarised): from 11 s (15 atoms, 288 k-points, 2 steps) to 37 s (30 atoms, 144 k-points, 2 steps) on 16 vCPUs (AMD EPYC), summing to 73 s.", "Our DFT code, r²SCAN+U single point with band energies, 4 runs (30 atoms, spin-polarised): from 20 s (24 k-points, bands at 11 k-points) to 43 s (144 k-points, bands at 74 k-points) on 16 vCPUs, summing to 2.3 min.", "Our DFT code, r²SCAN+U+SOC single point with band energies (30 atoms, 24 k-points, bands at 11 k-points): 40 s on 16 vCPUs (AMD EPYC).", "Together these used 81 vCPU-minutes."]}}